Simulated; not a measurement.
{"formula": "La3AlO", "space_group": "Pm-3m", "property": "shifts of the vibrations at Γ with pressure", "method": {"name": "harmonic modes at Γ, from force constants by displacements in r²SCAN+rVV10, in cells with 2% less and more volume, with the shape and atoms relaxed", "program": "The DFT code, with our own scripts for the modes and their slopes", "known_error": "In our only test on a metal, Sb, the slope was nearly twice the measured one, while in 14 insulators without moments, half of 62 measured slopes, all under 10 cm⁻¹ per GPa, were met within 0.4."}, "notes": ["A Grüneisen parameter is −d ln ν/d ln V, and a slope is that times the frequency over the bulk modulus, both at zero pressure and 0 K.", "In our tests, two codes' Grüneisen parameters differed by up to 0.15 for lines above 170 cm⁻¹, and mostly by up to 0.4 for those from 90 to 150, and none under 90 was compared. For a line near 90 cm⁻¹ that pressure softens fast, they were −5.9 and −4.4.", "In our tests on 20 non-magnetic metals in r²SCAN, 1.5 times the k-points along each axis changed the highest line's Grüneisen parameter by 3% or less in 18, and by 10 and 14% in the other two.", "The k-points can move a metal's low modes far: in our tests a denser mesh raised one by half in one metal, and made a large imaginary one real in another."], "caution": "Some of these results are doubtful; see the notes after them.", "values": {"highest_mode_slope_cm-1_per_GPa": 9.7, "highest_mode_gruneisen_parameter": 1.95, "least_gruneisen_parameter_of_modes_from_50_cm-1": 0.1, "modes": [{"frequency_cm-1": 91, "symmetry": "T2u", "allowed_in": "neither Raman nor infrared", "gruneisen_parameter": 0.1, "slope_cm-1_per_GPa": 0.1, "kinetic_energy_and_motion": "La 100%"}, {"frequency_cm-1": 130, "symmetry": "T1u", "allowed_in": "infrared", "gruneisen_parameter": 0.8, "slope_cm-1_per_GPa": 1.5, "kinetic_energy_and_motion": "La 95%"}, {"frequency_cm-1": 146, "symmetry": "T1u", "allowed_in": "infrared", "gruneisen_parameter": 2.2, "slope_cm-1_per_GPa": 4.5, "kinetic_energy_and_motion": "Al 92%"}, {"frequency_cm-1": 361, "symmetry": "T1u", "allowed_in": "infrared", "gruneisen_parameter": 1.95, "slope_cm-1_per_GPa": 9.7, "kinetic_energy_and_motion": "O 93%; stretches La–O"}], "bulk_modulus_GPa": 73}, "structure": {"cell": {"a": 5.018}, "sites": [["La", "3c", 0, 0.5, 0.5], ["Al", "1a", 0, 0, 0], ["O", "1b", 0.5, 0.5, 0.5]], "relaxed_in": "r²SCAN+rVV10", "starting_structure": "a calculated one from the Materials Project"}, "ground_state": {"method": "r²SCAN+rVV10", "program": "dft", "energy_above_hull_meV_per_atom": 0, "magnetic_order": "none"}, "notes_on_the_results": {"notes": ["If it's really a metal, free electrons largely hide the infrared lines.", "A separate calculation of its harmonic spectrum, by frozen waves, found no imaginary mode at its own wavevectors."]}, "run_times": {"this_property": ["r²SCAN+rVV10 relaxation in a fixed cell, 3 runs (5 atoms, 686 k-points, 1 step): 6 to 10 s each on 4 vCPUs, summing to 25 s.", "r²SCAN+rVV10 finite-difference Γ-point phonons with their ground state, 2 runs (5 atoms, 686 k-points): 31 to 39 s each on 16 vCPUs.", "r²SCAN+rVV10 finite-difference Γ-point phonons with their ground state (5 atoms, 686 k-points): 95 s on 4 vCPUs (AMD EPYC 9R45).", "Together these used 27 vCPU-minutes."]}}